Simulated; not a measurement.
{"formula": "HfAl3", "space_group": "I4/mmm", "property": "orbital make-up of the electronic states", "method": {"name": "r²SCAN, with Löwdin's projections of the states", "program": "our DFT code", "known_error": "In our tests on 61 crystals, our DFT code and VASP agreed within 0.05 eV on a centre and 1 point on a share nine times in ten, but another choice of orbitals often changes a share by 10 to 60% of itself, and typically moves a centre by 0.1 eV, or by 0.3 for an early metal's d and 0.7 for a metal's p."}, "notes": ["Our DFT code projects the states on free atoms' orbitals, made orthogonal by Löwdin's method, and our own script averages over energy, so counts and shares are approximate.", "A shell's centre is the mean energy of the middle 80% of its filled states, over all its element's atoms, and its marks are the means around their 10% and 90% points. Its count includes its share of the bonds, so a formally empty shell has one too.", "Energies are from the Fermi level, and states are counted down to −17 eV. A shell may have gaps between its marks, so its centre is a mean and needn't be a level. Weight in a distant band can pull a mark far out, and the centre too.", "Densities of states are of both spins, and are converged to about 5%, except beside narrow peaks and in dips. Those at the Fermi level are averaged over about 0.1 eV, so beside a steep edge they take in its tail.", "The rest of the states lies in shells that aren't named, such as most elements' outer s, or in no orbital, as between the atoms. Most metals' empty p shells aren't projected on, so their neighbours' counts and shares take in part of that weight.", "These states are calculated without spin–orbit coupling, which would split Hf 5d."], "caution": "The crystal's structure or ground state is in some doubt; see the notes after the results.", "values": {"filled_shells": {"Hf 5d": {"electrons_per_atom": 3.6, "centre_eV": -2.58, "lower_mark_eV": -5.9, "upper_mark_eV": -0.7}, "Al 3p": {"electrons_per_atom": 2.1, "centre_eV": -3.92, "lower_mark_eV": -8.1, "upper_mark_eV": -1.2}}, "states_at_the_fermi_level_per_eV_per_atom": 0.27, "mean_states_per_eV_per_atom_in_ranges_from_the_fermi_level": {"−1.5 to 0 eV": 0.33, "−0.3 to 0 eV": 0.23, "0 to 0.3 eV": 0.28, "0 to 1.5 eV": 0.39}, "shares_at_the_fermi_level_percent": {"Hf 5d": 53, "Al 3p": 32, "the rest": 14}, "states_at_the_fermi_level_per_eV_per_atom_of_its_element": {"Hf 5d": 0.56, "Al 3p": 0.11}}, "structure": {"cell": {"a": 3.975, "c": 17.073}, "sites": [["Hf", "4e", 0, 0, 0.1193], ["Al", "4c", 0, 0.5, 0], ["Al", "4d", 0, 0.5, 0.25], ["Al", "4e", 0, 0, 0.375]], "relaxed_in": "r²SCAN", "starting_structure": "a calculated one from the Materials Project"}, "ground_state": {"method": "r²SCAN", "program": "our DFT code", "energy_above_hull_meV_per_atom": 0, "magnetic_order": "none"}, "notes_on_the_results": {"notes": ["Within 1.5 eV of the Fermi level the density of states, per eV and atom and averaged over about 0.1 eV, is highest (0.60) at the lower end of that range. Within 1.5 eV of the Fermi level it is lowest (0.21) at −0.30 eV.", "The remaining notes are on the crystal's structure and ground state.", "Only estimates put some other structures of this formula higher, so one may still be lower. They rest partly on a stored DFT result in ABINIT's r²SCAN, shifted by a fit to the scale of our DFT code's r²SCAN, and partly on a structure that a learned potential relaxed, and DFT didn't."]}, "run_times": {"this_property": ["Our DFT code, r²SCAN single point with density of states (8 atoms, 9×9×9 k-mesh, 17×17×17 k-mesh for the density of states): 19 s on 16 vCPUs (Intel Xeon)."]}}